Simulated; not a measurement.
{"series": "Responses to fields and strains: AlN with 4 X on cation sites, in a cell of 48 formula units, as a film at -2% strain", "what_changes": "the element X", "about": "These values are gathered from the members' own records, and the series may have further members that aren't given here. A pair of members is compared in the methods that have both. The methods disagree on it if two put it in opposite orders, each by more than any stated margin, and it's otherwise too close to tell if one is within that margin. Signs are counted likewise. A percentage is null where the mean size is within the margin. Agreement between methods doesn't show that they're right.", "quantities": [{"quantity": "the wurtzite phase's static permittivity along c", "methods_and_checks": ["DFT, for one domain at 0 K, from structures that the learned potential PET-MAD proposed. Each functional has its own relaxations. Against measurements, the static permittivity of stress-free cells in r²SCAN+rVV10 had errors of −35 to +15% (9 values) in AlN and its alloys."], "members": [{"member": "Sc", "r²SCAN+rVV10": 9.46, "r²SCAN": 9.49, "PBEsol": 10.08, "LDA": 9.83}, {"member": "B", "r²SCAN+rVV10": 9.4, "r²SCAN": 9.46, "PBEsol": 9.87, "LDA": 9.57}, {"member": "Y", "r²SCAN+rVV10": 9.79, "r²SCAN": 9.83, "PBEsol": 10.42, "LDA": 10.16}, {"member": "Gd", "r²SCAN+rVV10": 9.88, "r²SCAN": 9.92, "PBEsol": 10.51, "LDA": 10.26}, {"member": "La", "r²SCAN+rVV10": 11.02, "r²SCAN": 11.05, "PBEsol": 11.78, "LDA": 11.54}, {"member": "Lu", "r²SCAN+rVV10": 9.43, "r²SCAN": 9.47, "PBEsol": 10.04, "LDA": 9.79}, {"member": "In", "r²SCAN+rVV10": 9.12, "r²SCAN": 9.16, "PBEsol": 9.72, "LDA": 9.45}], "agreement": {"margin": 0.05, "all methods": {"on_each_member's_sign": {"agree": 7, "disagree": 0}, "on_each_pair's_order": {"agree": 18, "disagree": 0, "too_close_to_tell": 3}}, "r²SCAN against r²SCAN+rVV10": {"on_each_member's_sign": {"agree": 7, "disagree": 0}, "on_each_pair's_order": {"agree": 18, "disagree": 0, "too_close_to_tell": 3}, "mean_difference": 0.04, "mean_absolute_difference_as_percent_of_the_mean_size": 0.4, "mean_absolute_difference_in_changes_between_members_as_percent_of_their_mean_size": 1.6}, "PBEsol against r²SCAN+rVV10": {"on_each_member's_sign": {"agree": 7, "disagree": 0}, "on_each_pair's_order": {"agree": 19, "disagree": 0, "too_close_to_tell": 2}, "mean_difference": 0.617, "mean_absolute_difference_as_percent_of_the_mean_size": 6.3, "mean_absolute_difference_in_changes_between_members_as_percent_of_their_mean_size": 13.5}, "LDA against r²SCAN+rVV10": {"on_each_member's_sign": {"agree": 7, "disagree": 0}, "on_each_pair's_order": {"agree": 19, "disagree": 0, "too_close_to_tell": 2}, "mean_difference": 0.357, "mean_absolute_difference_as_percent_of_the_mean_size": 3.7, "mean_absolute_difference_in_changes_between_members_as_percent_of_their_mean_size": 16.5}}}, {"quantity": "the wurtzite phase's e33, in C/m²", "methods_and_checks": ["DFT, for one domain at 0 K, from structures that the learned potential PET-MAD proposed. Each functional has its own relaxations. Against measurements, the constants e of stress-free cells in r²SCAN+rVV10 had errors of −13 to +24% (14 values) in AlN and its alloys."], "members": [{"member": "Sc", "r²SCAN+rVV10": 1.31, "r²SCAN": 1.26, "PBEsol": 1.36, "LDA": 1.43}, {"member": "B", "r²SCAN+rVV10": 0.93, "r²SCAN": 0.87, "PBEsol": 1.08, "LDA": 1.15}, {"member": "Y", "r²SCAN+rVV10": 1.33, "r²SCAN": 1.28, "PBEsol": 1.39, "LDA": 1.45}, {"member": "Gd", "r²SCAN+rVV10": 1.23, "r²SCAN": 1.18, "PBEsol": 1.29, "LDA": 1.35}, {"member": "La", "r²SCAN+rVV10": 1.16, "r²SCAN": 1.11, "PBEsol": 1.25, "LDA": 1.32}, {"member": "Lu", "r²SCAN+rVV10": 1.28, "r²SCAN": 1.24, "PBEsol": 1.33, "LDA": 1.39}, {"member": "In", "r²SCAN+rVV10": 1.12, "r²SCAN": 1.07, "PBEsol": 1.16, "LDA": 1.21}], "agreement": {"margin": 0.015, "all methods": {"on_each_member's_sign": {"agree": 7, "disagree": 0}, "on_each_pair's_order": {"agree": 21, "disagree": 0}}, "r²SCAN against r²SCAN+rVV10": {"on_each_member's_sign": {"agree": 7, "disagree": 0}, "on_each_pair's_order": {"agree": 21, "disagree": 0}, "mean_difference": -0.05, "mean_absolute_difference_as_percent_of_the_mean_size": 4.2, "mean_absolute_difference_in_changes_between_members_as_percent_of_their_mean_size": 3.5}, "PBEsol against r²SCAN+rVV10": {"on_each_member's_sign": {"agree": 7, "disagree": 0}, "on_each_pair's_order": {"agree": 21, "disagree": 0}, "mean_difference": 0.0714, "mean_absolute_difference_as_percent_of_the_mean_size": 6.0, "mean_absolute_difference_in_changes_between_members_as_percent_of_their_mean_size": 24.7}, "LDA against r²SCAN+rVV10": {"on_each_member's_sign": {"agree": 7, "disagree": 0}, "on_each_pair's_order": {"agree": 21, "disagree": 0}, "mean_difference": 0.134, "mean_absolute_difference_as_percent_of_the_mean_size": 11.2, "mean_absolute_difference_in_changes_between_members_as_percent_of_their_mean_size": 28.8}}}, {"quantity": "the wurtzite phase's d33 with its plane clamped, in pm/V", "methods_and_checks": ["DFT, for one domain at 0 K, from structures that the learned potential PET-MAD proposed. Each functional has its own relaxations. Against measurements, the constants d of stress-free cells in r²SCAN+rVV10 had errors of −22 to +28% (9 values) in AlN and its alloys."], "members": [{"member": "Sc", "r²SCAN+rVV10": 3.38, "r²SCAN": 3.27, "PBEsol": 3.79, "LDA": 3.82}, {"member": "B", "r²SCAN+rVV10": 2.08, "r²SCAN": 1.96, "PBEsol": 2.56, "LDA": 2.61}, {"member": "Y", "r²SCAN+rVV10": 3.54, "r²SCAN": 3.43, "PBEsol": 3.99, "LDA": 3.99}, {"member": "Gd", "r²SCAN+rVV10": 3.23, "r²SCAN": 3.13, "PBEsol": 3.66, "LDA": 3.66}, {"member": "La", "r²SCAN+rVV10": 3.07, "r²SCAN": 2.96, "PBEsol": 3.56, "LDA": 3.58}, {"member": "Lu", "r²SCAN+rVV10": 3.36, "r²SCAN": 3.25, "PBEsol": 3.75, "LDA": 3.74}, {"member": "In", "r²SCAN+rVV10": 2.61, "r²SCAN": 2.51, "PBEsol": 2.9, "LDA": 2.89}], "agreement": {"margin": 0.05, "all methods": {"on_each_member's_sign": {"agree": 7, "disagree": 0}, "on_each_pair's_order": {"agree": 20, "disagree": 0, "too_close_to_tell": 1}}, "r²SCAN against r²SCAN+rVV10": {"on_each_member's_sign": {"agree": 7, "disagree": 0}, "on_each_pair's_order": {"agree": 20, "disagree": 0, "too_close_to_tell": 1}, "mean_difference": -0.109, "mean_absolute_difference_as_percent_of_the_mean_size": 3.6, "mean_absolute_difference_in_changes_between_members_as_percent_of_their_mean_size": 1.3}, "PBEsol against r²SCAN+rVV10": {"on_each_member's_sign": {"agree": 7, "disagree": 0}, "on_each_pair's_order": {"agree": 20, "disagree": 0, "too_close_to_tell": 1}, "mean_difference": 0.42, "mean_absolute_difference_as_percent_of_the_mean_size": 13.8, "mean_absolute_difference_in_changes_between_members_as_percent_of_their_mean_size": 13.2}, "LDA against r²SCAN+rVV10": {"on_each_member's_sign": {"agree": 7, "disagree": 0}, "on_each_pair's_order": {"agree": 20, "disagree": 0, "too_close_to_tell": 1}, "mean_difference": 0.431, "mean_absolute_difference_as_percent_of_the_mean_size": 14.2, "mean_absolute_difference_in_changes_between_members_as_percent_of_their_mean_size": 16.6}}}, {"quantity": "the wurtzite phase's thickness coupling kt², in %", "methods_and_checks": ["DFT, for one domain at 0 K, from structures that the learned potential PET-MAD proposed. Each functional has its own relaxations. Against measurements, the coupling of stress-free cells in r²SCAN+rVV10 had errors of −4 to +94% (7 values) in AlN and its alloys."], "members": [{"member": "Sc", "r²SCAN+rVV10": 5.0, "r²SCAN": 4.7, "PBEsol": 5.5, "LDA": 5.9}, {"member": "B", "r²SCAN+rVV10": 2.3, "r²SCAN": 2.0, "PBEsol": 3.1, "LDA": 3.4}, {"member": "Y", "r²SCAN+rVV10": 5.1, "r²SCAN": 4.8, "PBEsol": 5.7, "LDA": 6.0}, {"member": "Gd", "r²SCAN+rVV10": 4.3, "r²SCAN": 4.0, "PBEsol": 4.8, "LDA": 5.2}, {"member": "La", "r²SCAN+rVV10": 3.5, "r²SCAN": 3.3, "PBEsol": 4.1, "LDA": 4.4}, {"member": "Lu", "r²SCAN+rVV10": 4.9, "r²SCAN": 4.6, "PBEsol": 5.3, "LDA": 5.7}, {"member": "In", "r²SCAN+rVV10": 3.5, "r²SCAN": 3.2, "PBEsol": 3.7, "LDA": 4.0}], "agreement": {"margin": 0.15, "all methods": {"on_each_member's_sign": {"agree": 7, "disagree": 0}, "on_each_pair's_order": {"agree": 18, "disagree": 0, "too_close_to_tell": 3}}, "r²SCAN against r²SCAN+rVV10": {"on_each_member's_sign": {"agree": 7, "disagree": 0}, "on_each_pair's_order": {"agree": 18, "disagree": 0, "too_close_to_tell": 3}, "mean_difference": -0.286, "mean_absolute_difference_as_percent_of_the_mean_size": 7.0, "mean_absolute_difference_in_changes_between_members_as_percent_of_their_mean_size": 2.3}, "PBEsol against r²SCAN+rVV10": {"on_each_member's_sign": {"agree": 7, "disagree": 0}, "on_each_pair's_order": {"agree": 18, "disagree": 0, "too_close_to_tell": 3}, "mean_difference": 0.514, "mean_absolute_difference_as_percent_of_the_mean_size": 12.6, "mean_absolute_difference_in_changes_between_members_as_percent_of_their_mean_size": 18.0}, "LDA against r²SCAN+rVV10": {"on_each_member's_sign": {"agree": 7, "disagree": 0}, "on_each_pair's_order": {"agree": 18, "disagree": 0, "too_close_to_tell": 3}, "mean_difference": 0.857, "mean_absolute_difference_as_percent_of_the_mean_size": 21.0, "mean_absolute_difference_in_changes_between_members_as_percent_of_their_mean_size": 15.6}}}, {"quantity": "the wurtzite phase's C33, in GPa", "methods_and_checks": ["DFT, for one domain at 0 K, from structures that the learned potential PET-MAD proposed. Each functional has its own relaxations. Against measurements, the stiffness of stress-free cells in r²SCAN+rVV10 had errors of −16 to +14% (19 values) in AlN and its alloys."], "members": [{"member": "Sc", "r²SCAN+rVV10": 388.0, "r²SCAN": 387.0, "PBEsol": 359.0, "LDA": 375.0}, {"member": "B", "r²SCAN+rVV10": 448.0, "r²SCAN": 445.0, "PBEsol": 421.0, "LDA": 443.0}, {"member": "Y", "r²SCAN+rVV10": 375.0, "r²SCAN": 373.0, "PBEsol": 347.0, "LDA": 363.0}, {"member": "Gd", "r²SCAN+rVV10": 380.0, "r²SCAN": 378.0, "PBEsol": 352.0, "LDA": 369.0}, {"member": "La", "r²SCAN+rVV10": 378.0, "r²SCAN": 377.0, "PBEsol": 351.0, "LDA": 368.0}, {"member": "Lu", "r²SCAN+rVV10": 382.0, "r²SCAN": 381.0, "PBEsol": 354.0, "LDA": 371.0}, {"member": "In", "r²SCAN+rVV10": 427.0, "r²SCAN": 425.0, "PBEsol": 399.0, "LDA": 419.0}], "agreement": {"margin": 1.5, "all methods": {"on_each_member's_sign": {"agree": 7, "disagree": 0}, "on_each_pair's_order": {"agree": 20, "disagree": 0, "too_close_to_tell": 1}}, "r²SCAN against r²SCAN+rVV10": {"on_each_member's_sign": {"agree": 7, "disagree": 0}, "on_each_pair's_order": {"agree": 20, "disagree": 0, "too_close_to_tell": 1}, "mean_difference": -1.71, "mean_absolute_difference_as_percent_of_the_mean_size": 0.4, "mean_absolute_difference_in_changes_between_members_as_percent_of_their_mean_size": 2.8}, "PBEsol against r²SCAN+rVV10": {"on_each_member's_sign": {"agree": 7, "disagree": 0}, "on_each_pair's_order": {"agree": 20, "disagree": 0, "too_close_to_tell": 1}, "mean_difference": -27.9, "mean_absolute_difference_as_percent_of_the_mean_size": 7.0, "mean_absolute_difference_in_changes_between_members_as_percent_of_their_mean_size": 2.5}, "LDA against r²SCAN+rVV10": {"on_each_member's_sign": {"agree": 7, "disagree": 0}, "on_each_pair's_order": {"agree": 20, "disagree": 0, "too_close_to_tell": 1}, "mean_difference": -10.0, "mean_absolute_difference_as_percent_of_the_mean_size": 2.5, "mean_absolute_difference_in_changes_between_members_as_percent_of_their_mean_size": 10.2}}}]}